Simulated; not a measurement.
{"formula": "Eu5Sn2As6", "space_group": "Pbam", "property": "Mössbauer parameters", "of": {"nucleus": "151Eu"}, "method": {"name": "r²SCAN+rVV10", "program": "dft", "known_error": "In our tests its isomer shifts missed 26 measured ones by 1.3 mm/s on average, of a range of 14."}, "notes": ["The parameters are for atoms at rest. Velocities are for the γ ray of 21.54 keV. The coupling is eQVzz, for the ground level's tabulated quadrupole moment Q of +903 mb (Stone, IAEA, INDC(NDS)-0833, 2021). A site's number counts its element's sites in the structure's order.", "The isomer shift is against EuF₃, from the density at the nucleus by a straight line that is fitted to the measured shifts of 26 sites. It spreads the shifts of Eu(II) about half as widely again as they are measured. For Eu(III) it has held only in oxides and a fluoride. Beside Cl and Br, r²SCAN left that ion partly divalent, and its shift 4 mm/s too low. We haven't compared this nucleus's calculated couplings with measured ones.", "Spin–orbit coupling is left out, which can move the gradients at and beside Eu and Sn. In our tests it moved some heavy elements' by next to nothing, and Bi's in Bi₂Se₃ by over half.", "The gradients are those of the magnetic state, whose order, uneven filling of the orbitals or slight distortion can give a site a gradient or an asymmetry that the structure's symmetry forbids.", "In a metal, Eu that is really trivalent or of intermediate valence can come out too nearly divalent, with a shift that is several mm/s too low.", "Where the asymmetry is near 1, the signs and Vzz's axis say little.", "The remaining notes are on the crystal's structure and ground state.", "r²SCAN can make the volume of a compound of divalent Eu 5% too small."], "caution": "The crystal's structure or ground state is in some doubt; see the notes after the results.", "values": {"sites": {"Eu1": {"isomer_shift_mm_per_s": -9.8, "quadrupole_coupling_mm_per_s": -5.07, "Vzz_1e21_V_per_m2": -4.03, "asymmetry": 0.9, "Vzz_axis": "at 44° to its shortest bond (to As)"}, "Eu2": {"isomer_shift_mm_per_s": -9.2, "quadrupole_coupling_mm_per_s": -4.09, "Vzz_1e21_V_per_m2": -3.25, "asymmetry": 0.64, "Vzz_axis": "at 47° to its shortest bond (to As)"}, "Eu3": {"isomer_shift_mm_per_s": -10.8, "quadrupole_coupling_mm_per_s": 5.48, "Vzz_1e21_V_per_m2": 4.36, "asymmetry": 0.42, "Vzz_axis": "at 46° to its shortest bond (to As)"}}, "mean_isomer_shift_mm_per_s": -10.0}, "structure": {"cell": {"a": 12.089, "b": 13.735, "c": 4.205}, "sites": [["Eu", "2a", 0, 0, 0], ["Eu", "4g", 0.1253, 0.2448, 0], ["Eu", "4g", 0.1305, 0.566, 0], ["Sn", "4h", 0.2094, 0.8927, 0.5], ["As", "4g", 0.125, 0.7982, 0], ["As", "4h", 0.0733, 0.3963, 0.5], ["As", "4h", 0.1689, 0.0824, 0.5]], "relaxed_in": "r²SCAN+rVV10", "starting_structure": "a measured one from the Crystallography Open Database"}, "ground_state": {"method": "r²SCAN+rVV10", "program": "dft", "energy_above_hull_meV_per_atom": 0, "magnetic_order": "ferromagnetic"}, "notes_on_the_results": {"notes": ["No hyperfine field is given, since in our tests at Eu and Gd its contact part was 3 to 8 times the whole measured field.", "The remaining notes are on the crystal's structure and ground state.", "r²SCAN puts europium's filled 4f states too high, which often closes a gap, and then makes its magnetic order unreliable. In that functional the crystal's electrons nearly fill whole bands, so the real one may well be a semiconductor.", "Spin–orbit coupling takes the ground state's density of states at the Fermi level from 0.22 to 0.50 per eV per atom.", "r²SCAN+rVV10 can choose the wrong magnetic order in a metal."]}, "run_times": {"this_property": ["r²SCAN+rVV10 single point with electric field gradients, 2 runs (26 atoms, spin-polarised): 4.2 min (84 k-points) and 15 min (162 k-points) on 16 vCPUs (Intel Xeon)."]}}